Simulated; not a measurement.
{"formula": "CsSnF3", "space_group": "Pnma", "property": "band gap under pressure", "method": {"name": "r²SCAN, from cells of slightly less and more volume with the shape and atoms relaxed, at 0 K", "program": "dft", "known_error": "In our tests of r²SCAN on nine mostly stiff crystals without moments, the gap's dE/d ln V was on average 1.0 eV from the measured one and its dE/dP 7 meV per GPa, though a soft crystal's error per GPa can be many times that."}, "notes": ["The slopes leave out spin–orbit coupling, which can change them.", "The remaining notes are on the crystal's structure and ground state.", "The gap of a halide in r²SCAN is typically 25 to 35% too narrow, by our tests."], "caution": "Some of these results are doubtful; see the notes after them.", "values": {"gap_slope_with_pressure_meV_per_GPa": -3.7, "gap_slope_with_log_volume_eV": 0.05, "least_direct_gap_slope_with_log_volume_eV": 0.14, "hydrostatic_bulk_modulus_GPa": 13.8}, "structure": {"cell": {"a": 6.824, "b": 4.467, "c": 14.676}, "sites": [["Cs", "4c", 0.0408, 0.25, 0.1453], ["Sn", "4c", 0.451, 0.25, 0.8873], ["F", "4c", 0.0965, 0.25, 0.3663], ["F", "4c", 0.1879, 0.25, 0.9522], ["F", "4c", 0.2936, 0.25, 0.7688]], "relaxed_in": "r²SCAN", "starting_structure": "a measured one from the Crystallography Open Database"}, "ground_state": {"method": "r²SCAN", "program": "dft", "energy_above_hull_meV_per_atom": 10, "band_gap_eV": 4.12, "band_gap_with_spin_orbit_eV": 4.1, "magnetic_order": "none"}, "notes_on_the_results": {"notes": ["With 2% less and more volume (steps of 0.02 in ln V), and the shape and atoms relaxed, the pressure changes by +0.29 and −0.26 GPa, which is a bulk modulus of 13.8 GPa. Each 1% of volume changes a by 0.70%, b by −0.01% and c by 0.31%.", "The r²SCAN gap changes by +2 meV when squeezed and by +4 meV when stretched, so dE/d ln V is 0.05 eV and dE/dP is −3.7 meV per GPa. The two sides differ, so that slope is rough.", "The least direct gap changes by 0 meV when squeezed and by +5 meV when stretched, so its dE/d ln V is 0.14 eV and its dE/dP is −10.1 meV per GPa. The two sides differ, so that slope is rough.", "A slope of under 1 eV in the volume is within the method's error, so even its sign is unsure.", "The remaining notes are on the crystal's structure and ground state.", "The crystal's relaxation began in space group P2_1/c with 20 atoms in the primitive cell, and ended within 0.03 Å of the higher symmetry of space group Pnma."]}, "run_times": {"this_property": ["r²SCAN relaxation in a fixed cell, 9 runs (20 atoms, 84 k-points): from 12 s (1 step) to 34 s (6 steps) on 16 vCPUs (AMD EPYC), summing to 3.2 min.", "r²SCAN single point with band energies, 3 runs (20 atoms, 24 k-points, bands at 38 k-points): 9 to 11 s each on 16 vCPUs (AMD EPYC), summing to 31 s.", "Together these used 59 vCPU-minutes."]}}